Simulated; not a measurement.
{"material": "amorphous SiO₂/largely crystalline HfO₂ with an oxide layer of 75% Li and 25% Mo", "family": "dipole layers between amorphous silica and largely crystalline hafnia", "design": {"dopant": "Mo", "codopant": "Li", "share": 75}, "added_cations_1e14_per_cm2": {"Li": 5.44, "Mo": 1.81}, "method": "Learned potentials made this structure. NEP89 quenched the two films, and PET-MAD relaxed them, and then, with every mass set to 25 u, melted the middle of the stack at 5000 K, held it at 3200 K for 4.5 ps, cooled it to 1400 K in 9 ps and then to 100 K, and relaxed it. r²SCAN at 500 eV (PAW, Γ point, dipole correction) then relaxed it for up to 12 steps, towards 0.12 eV/Å. Atoms tagged 0 stayed where the potentials put them, and those tagged 2 moved as one body. The undoped stacks' and crystalline oxides' values were calculated beforehand in the DFT code, with the same PAW files. A threshold shift is the vacuum step of a blank, which is the same stack with a layer of HfO₂, less this stack's.", "check_against_measurements": "This method missed its check: for six elements, differences between mean shifts were 0.32 V off, where 0.25 was allowed and predicting no change gives 0.44. That supports a large change's direction, and not its size. The other quantities are unchecked. No measured shift was compared for Li. No measured shift was compared for Mo.", "limits": "There is no silicon channel, gate metal or fixed charge, and the layer was put at the interface by hand. The potentials have no explicit long-range electrostatics. PET-MAD's energies favour large dipoles more than r²SCAN's do, so it probably exaggerates differences between layers. The slab's free faces can set its gap. The melt's height is fixed by an assumed volume for each oxide, which the added thickness mostly repeats.", "note": "This is one small glass. Its step scatters from glass to glass by 0.6 to 1.2 V, depending on the layer, so only the mean of many is a prediction. A state's shares are as the DFT code divides it among the atoms, and another division would give other shares.", "zero_of_the_shifts": "The blank only adds HfO₂ to HfO₂, which should shift nothing, yet its vacuum step lies 0.26 ± 0.05 V from that of the stack with no layer, for an unknown cause. So the zero of these shifts is unsure by about that much, and those from the blank were mostly more negative than the measured ones.", "threshold_shift_of_all_cells_V": {"mean": -0.818, "standard_error": 0.082, "cells": 128, "mean_from_the_stack_with_no_layer": -0.553}, "r2SCAN": {"vacuum_step_hafnia_less_silica_eV": -2.154, "slab_gap_eV": 1.807, "highest_filled_state_shares": {"Si": 0.04, "O": 0.93, "Hf": 0.01, "Li": 0.02, "Mo": 0.0}, "lowest_empty_state_shares": {"Si": 0.01, "O": 0.35, "Hf": 0.03, "Li": 0.01, "Mo": 0.59}, "threshold_shift_V": 0.37, "largest_force_left_eV_per_angstrom": 0.108, "dopants": {"Li": {"effective_coordination_number": 3.73, "oxygen_bond_angstrom": 2.015, "share_of_its_oxygens_on_Si": 0.52, "share_of_its_oxygens_on_Hf": 0.76}, "Mo": {"effective_coordination_number": 4.84, "oxygen_bond_angstrom": 1.869, "share_of_its_oxygens_on_Si": 0.27, "share_of_its_oxygens_on_Hf": 0.55}}, "Si_O_Si_bridges": 38, "oxygens_on_one_Si": 20, "O_O_bonds": 0}, "structure_from_the_learned_potentials": {"cell_angstrom": [10.5, 10.5, 28.0], "elements": "Si Si Si O O Si O Si O O O O O Si O Si O Si O O O Si O O Si O O O O O Si Si Si O Si Si O Si O O O O Si O Si O O O O O Si Si O O O Si Si O O O Si O O Si O O O O O O O O O O Hf O Hf Hf Hf O O Hf O O O O O O Hf Hf O Hf Hf O O Hf Hf O O Hf Hf Hf O O O Hf O Hf O Hf Hf O O O O O Hf O O Hf O O O O O O O O O O Hf O O O O O Hf O O Hf O O O Hf Li O O Li O Li Li Mo Li O O Li O O O O Mo", "tags": "01111111100001010101110111110010001100111110011111000000000100001001011121112222112112211221212212122121211122121112112211112121121122212122222111111111111111111", "positions_angstrom": [[6.223, 4.49, 6.394], [5.893, 4.251, 9.456], [8.331, 2.724, 10.576], [2.718, 2.175, 11.381], [8.449, 9.486, 15.396], [1.254, 5.746, 10.517], [0.997, 5.078, 9.038], [9.937, 7.368, 12.103], [10.35, 6.008, 11.265], [4.187, 0.811, 5.743], [7.568, 8.087, 5.845], [6.368, 3.982, 7.922], [7.666, 4.291, 5.646], [4.343, 4.807, 17.866], [9.73, 7.758, 7.326], [3.231, 0.626, 11.364], [4.166, 2.169, 7.937], [9.16, 8.206, 16.026], [9.373, 4.705, 7.58], [8.486, 2.745, 12.179], [4.399, 3.952, 12.488], [4.084, 9.489, 13.987], [4.89, 8.663, 6.198], [8.633, 6.827, 15.354], [8.281, 5.645, 16.402], [4.002, 6.76, 8.438], [6.133, 5.79, 9.785], [6.957, 9.944, 10.742], [3.679, 10.112, 8.037], [10.27, 10.38, 7.054], [7.419, 0.028, 9.304], [9.988, 9.17, 8.068], [6.169, 7.696, 6.654], [6.127, 0.39, 8.219], [5.298, 7.095, 9.241], [3.439, 3.652, 11.229], [9.416, 6.224, 5.296], [9.2, 7.764, 5.791], [9.64, 3.456, 9.92], [2.254, 4.757, 11.283], [6.872, 6.009, 17.123], [8.599, 8.239, 17.601], [1.317, 8.751, 10.269], [8.571, 9.499, 8.745], [10.389, 3.931, 8.593], [5.174, 7.893, 10.653], [8.251, 1.367, 9.694], [6.901, 3.427, 10.379], [1.937, 7.227, 10.248], [5.397, 8.796, 13.381], [9.216, 4.729, 5.95], [3.746, 9.859, 6.417], [6.428, 7.874, 8.277], [5.076, 3.48, 5.788], [2.205, 9.547, 5.876], [0.645, 10.102, 5.72], [0.906, 2.618, 6.051], [0.977, 9.071, 8.688], [0.717, 1.18, 5.248], [4.372, 3.813, 9.915], [3.995, 2.358, 6.317], [5.842, 6.102, 6.356], [2.51, 2.918, 5.925], [4.596, 0.791, 8.7], [4.453, 0.724, 10.3], [0.59, 2.769, 7.671], [10.373, 3.712, 5.374], [2.192, 9.976, 10.862], [10.183, 8.895, 5.025], [3.003, 1.488, 16.98], [3.619, 0.178, 12.882], [3.128, 2.983, 14.626], [9.736, 4.779, 21.152], [8.286, 3.085, 18.436], [1.55, 2.475, 15.565], [5.45, 3.776, 18.398], [0.988, 0.644, 21.446], [6.236, 8.553, 22.542], [2.732, 3.306, 22.545], [6.236, 10.026, 21.153], [4.506, 6.232, 18.816], [9.668, 1.68, 18.627], [6.236, 2.054, 20.96], [1.042, 0.983, 19.329], [10.482, 8.63, 11.174], [4.484, 2.009, 22.918], [0.986, 2.014, 22.918], [4.509, 4.867, 16.273], [6.568, 2.173, 18.846], [9.736, 3.308, 22.545], [2.738, 10.029, 21.159], [9.771, 7.237, 18.91], [6.233, 3.305, 22.544], [8.13, 4.254, 15.661], [0.986, 7.262, 22.918], [9.739, 8.557, 22.547], [4.6, 10.482, 17.284], [2.736, 2.057, 20.959], [3.131, 9.237, 17.875], [4.486, 0.642, 21.444], [4.484, 5.891, 21.438], [7.933, 3.026, 14.069], [6.239, 7.303, 20.956], [2.891, 4.164, 18.314], [7.982, 2.01, 22.916], [1.623, 6.907, 14.934], [6.241, 1.184, 17.207], [2.624, 2.103, 18.795], [7.987, 7.26, 22.911], [0.985, 5.896, 21.442], [6.381, 7.237, 18.596], [0.982, 4.456, 22.971], [7.875, 1.177, 14.584], [9.594, 5.672, 17.46], [4.405, 1.058, 19.226], [4.485, 4.451, 22.966], [1.033, 4.937, 17.485], [0.955, 6.029, 19.31], [9.742, 2.059, 20.961], [2.737, 8.555, 22.545], [8.344, 7.532, 12.231], [0.788, 2.913, 17.607], [2.189, 6.638, 17.054], [10.011, 2.434, 14.736], [7.984, 4.452, 22.967], [7.991, 6.411, 19.457], [9.738, 10.029, 21.158], [1.084, 4.818, 15.544], [5.943, 3.155, 14.52], [6.235, 4.776, 21.153], [2.438, 7.7, 18.76], [0.278, 8.233, 15.998], [4.488, 7.258, 22.911], [2.735, 7.306, 20.958], [9.747, 7.308, 20.959], [3.137, 5.792, 14.121], [7.985, 5.891, 21.44], [0.714, 8.617, 18.851], [2.733, 4.779, 21.156], [7.986, 0.641, 21.445], [4.488, 9.699, 22.97], [7.985, 9.701, 22.97], [0.988, 9.705, 22.975], [6.574, 8.42, 11.87], [7.658, 10.129, 17.363], [4.508, 10.359, 15.281], [8.017, 0.671, 19.341], [4.593, 1.74, 14.545], [9.666, 0.577, 16.997], [2.303, 6.742, 8.196], [1.005, 9.829, 17.142], [4.53, 4.654, 14.226], [1.333, 9.753, 13.816], [10.024, 10.271, 13.459], [5.91, 8.993, 17.926], [6.268, 3.829, 16.357], [1.087, 0.553, 15.254], [2.792, 8.546, 14.326], [0.357, 7.268, 13.444], [5.813, 5.733, 13.947], [9.594, 0.533, 14.937]]}, "structure_after_r2SCAN": {"cell_angstrom": [10.5, 10.5, 28.0], "elements": "Si Si Si O O Si O Si O O O O O Si O Si O Si O O O Si O O Si O O O O O Si Si Si O Si Si O Si O O O O Si O Si O O O O O Si Si O O O Si Si O O O Si O O Si O O O O O O O O O O Hf O Hf Hf Hf O O Hf O O O O O O Hf Hf O Hf Hf O O Hf Hf O O Hf Hf Hf O O O Hf O Hf O Hf Hf O O O O O Hf O O Hf O O O O O O O O O O Hf O O O O O Hf O O Hf O O O Hf Li O O Li O Li Li Mo Li O O Li O O O O Mo", "tags": "01111111100001010101110111110010001100111110011111000000000100001001011121112222112112211221212212122121211122121112112211112121121122212122222111111111111111111", "positions_angstrom": [[6.223, 4.49, 6.394], [5.902, 4.273, 9.443], [8.305, 2.719, 10.556], [2.742, 2.294, 11.326], [8.638, 9.928, 15.251], [1.237, 5.806, 10.517], [0.984, 5.091, 9.059], [9.971, 7.465, 12.094], [10.346, 6.075, 11.283], [4.187, 0.811, 5.743], [7.568, 8.087, 5.845], [6.368, 3.982, 7.922], [7.666, 4.291, 5.646], [4.55, 5.311, 17.679], [9.73, 7.758, 7.326], [3.224, 0.736, 11.312], [4.166, 2.169, 7.937], [9.322, 8.644, 15.894], [9.373, 4.705, 7.58], [8.527, 2.857, 12.145], [4.47, 4.172, 12.367], [4.205, 9.812, 13.977], [4.89, 8.663, 6.198], [8.764, 7.276, 15.237], [8.457, 6.094, 16.296], [4.042, 6.687, 8.463], [6.22, 5.796, 9.794], [6.93, 9.805, 10.725], [3.679, 10.112, 8.037], [10.27, 10.38, 7.054], [7.396, -0.02, 9.327], [9.988, 9.17, 8.068], [6.169, 7.696, 6.654], [6.127, 0.39, 8.219], [5.327, 7.074, 9.257], [3.448, 3.774, 11.171], [9.416, 6.224, 5.296], [9.2, 7.764, 5.791], [9.61, 3.436, 9.885], [2.238, 4.835, 11.3], [7.055, 6.473, 17.018], [8.755, 8.693, 17.473], [1.333, 8.81, 10.259], [8.571, 9.499, 8.745], [10.389, 3.931, 8.593], [5.136, 7.829, 10.689], [8.217, 1.306, 9.79], [6.849, 3.372, 10.363], [1.938, 7.276, 10.252], [5.479, 9.06, 13.392], [9.216, 4.729, 5.95], [3.746, 9.859, 6.417], [6.428, 7.874, 8.277], [5.076, 3.48, 5.788], [2.205, 9.547, 5.876], [0.645, 10.102, 5.72], [0.906, 2.618, 6.051], [0.977, 9.071, 8.688], [0.717, 1.18, 5.248], [4.348, 3.904, 9.841], [3.995, 2.358, 6.317], [5.842, 6.102, 6.356], [2.51, 2.918, 5.925], [4.596, 0.791, 8.7], [4.477, 0.768, 10.298], [0.59, 2.769, 7.671], [10.373, 3.712, 5.374], [2.199, 10.062, 10.833], [10.183, 8.895, 5.025], [3.215, 1.966, 16.886], [3.581, 0.376, 12.854], [3.322, 3.392, 14.525], [9.932, 5.3, 21.036], [8.496, 3.568, 18.32], [1.733, 2.962, 15.456], [5.648, 4.284, 18.253], [1.183, 1.165, 21.329], [6.432, 9.074, 22.426], [2.928, 3.827, 22.429], [6.432, 10.548, 21.037], [4.698, 6.739, 18.628], [9.861, 2.146, 18.523], [6.431, 2.575, 20.844], [1.246, 1.473, 19.228], [10.491, 8.713, 11.152], [4.68, 2.531, 22.802], [1.181, 2.536, 22.802], [4.735, 5.353, 16.083], [6.77, 2.686, 18.72], [9.931, 3.829, 22.429], [2.933, 10.55, 21.043], [9.964, 7.735, 18.779], [6.428, 3.826, 22.428], [8.31, 4.703, 15.56], [1.181, 7.784, 22.802], [9.934, 9.078, 22.43], [4.798, 10.967, 17.19], [2.932, 2.578, 20.843], [3.361, 9.689, 17.782], [4.681, 1.164, 21.328], [4.679, 6.412, 21.322], [8.154, 3.428, 13.991], [6.434, 7.824, 20.84], [3.106, 4.649, 18.154], [8.177, 2.531, 22.8], [1.776, 7.265, 14.843], [6.415, 1.708, 17.081], [2.828, 2.595, 18.682], [8.182, 7.781, 22.795], [1.18, 6.417, 21.326], [6.595, 7.742, 18.448], [1.177, 4.978, 22.855], [8.07, 1.671, 14.698], [9.78, 6.149, 17.337], [4.602, 1.551, 19.127], [4.68, 4.972, 22.85], [1.204, 5.382, 17.416], [1.132, 6.503, 19.203], [9.937, 2.58, 20.845], [2.932, 9.076, 22.428], [8.39, 7.587, 12.275], [0.977, 3.372, 17.539], [2.357, 7.067, 16.94], [10.234, 2.881, 14.579], [8.18, 4.973, 22.851], [8.186, 6.914, 19.345], [9.934, 10.55, 21.042], [1.289, 5.185, 15.48], [6.126, 3.656, 14.404], [6.43, 5.298, 21.036], [2.65, 8.15, 18.626], [0.436, 8.641, 15.89], [4.683, 7.779, 22.795], [2.93, 7.827, 20.842], [9.942, 7.83, 20.843], [3.286, 6.145, 13.978], [8.18, 6.412, 21.324], [0.932, 9.079, 18.716], [2.928, 5.3, 21.04], [8.181, 1.162, 21.329], [4.683, 10.221, 22.853], [8.18, 10.222, 22.854], [1.184, 10.226, 22.859], [6.542, 8.325, 11.921], [7.825, 10.637, 17.155], [4.662, 10.777, 15.192], [8.194, 1.174, 19.239], [4.805, 2.175, 14.512], [9.835, 1.006, 16.923], [2.349, 6.651, 8.189], [1.196, 10.269, 17.033], [4.71, 5.048, 13.995], [1.616, 10.3, 13.78], [10.272, 10.733, 13.392], [6.131, 9.51, 17.802], [6.432, 4.269, 16.206], [1.26, 1.004, 15.253], [2.914, 8.898, 14.373], [0.451, 7.421, 13.395], [5.887, 6.187, 13.45], [9.813, 0.969, 14.871]]}, "run_times": ["melt and quench of 2 cells with the learned potential PET-MAD, 64 runs (161 atoms): 2,026 to 5,312 s each on 4 vCPUs (AMD EPYC, Intel Xeon).", "r²SCAN relaxation, 128 runs (161 atoms): 101 to 1,311 s each on 16 vCPUs (AMD EPYC, Intel Xeon).", "HSE06 single point, 4 runs (161 atoms): 416 to 1,036 s each on 16 vCPUs (AMD EPYC, Intel Xeon)."]}